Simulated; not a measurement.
{"formula": "Pb3ZrTi2O9", "space_group": "Cm", "property": "surface energy and band edges", "of": {"face": "(1 1 1)", "terminations": ["O, with Pb at 0.38 Å beneath it as cut", "O, with Ti at 0.25 Å and O at 0.72 Å beneath it as cut"]}, "method": {"name": "r²SCAN on a slab", "program": "dft"}, "notes": ["The cut isn't flat, but goes round some atoms.", "The slab's two sides differ, so its energy and stress are their means, and any pair of numbers is in the order of the terminations.", "The slab is bare and stoichiometric. A learned potential (PET-OMat) chose its cut.", "The values leave out spin–orbit coupling.", "The remaining notes are on the crystal's structure and ground state.", "The gap in r²SCAN is typically 20 to 30% too narrow, by our tests."], "caution": "Some of these results are doubtful; see the notes after them.", "values": {"mean_surface_energy_J_per_m2": null, "ionisation_energy_eV": null, "electron_affinity_eV": null}, "structure": {"cell": {"a": 10.277, "b": 5.603, "c": 7.035, "beta": 85.87}, "sites": [["Pb", "2a", 0, 0, 0], ["Pb", "2a", 0.3346, 0, 0.3257], ["Pb", "2a", 0.6577, 0, 0.6918], ["Zr", "2a", 0.976, 0, 0.4957], ["Ti", "2a", 0.3055, 0, 0.8242], ["Ti", "2a", 0.6511, 0, 0.1651], ["O", "2a", 0.1192, 0, 0.6615], ["O", "2a", 0.4409, 0, -0.0332], ["O", "2a", 0.7878, 0, 0.3039], ["O", "4b", 0.0345, 0.2623, 0.297], ["O", "4b", 0.1962, 0.2527, -0.0254], ["O", "4b", 0.358, 0.2449, 0.6414]], "relaxed_in": "r²SCAN", "starting_structure": "a calculated one from the Materials Project", "slab": {"atoms": 75, "thickness_A": 20.5, "surface_cell": {"a": 5.85, "b": 8.86, "gamma": 107.9}}}, "ground_state": {"method": "r²SCAN", "program": "dft", "energy_above_hull_meV_per_atom": 20, "magnetic_order": "none"}, "notes_on_the_results": {"notes": ["As cut, the slab has an electric field inside, from a polar cut or from charge that passes between its sides, and it wasn't relaxed. Another termination of this face needn't have one. Such a field tilts a slab's levels, and makes its energy depend on its thickness. So its figures are unreliable, and none is given as a value.", "The cut breaks 16.2 Pb–O (2.44 to 2.88 Å), 8.1 Ti–O (1.93 to 2.30 Å) and 2.0 Zr–O (2.44 Å) bonds per nm², besides 2.0 Pb–O (2.95 Å) contacts, for the two new faces together."], "on_the_method": {"known_error": "None applies, since it gives no value."}}, "run_times": {"this_property": ["The learned potential PET-OMat, first guess at the structure, which DFT may not use (15 atoms): 10 s on 4 vCPUs (Intel Xeon).", "The learned potential PET-OMat, screening and relaxations of candidate slabs, 6 runs (at most 128 atoms): from 49 s (1 face) to 21 min (13 faces) on 16 vCPUs, summing to 37 min.", "r²SCAN single point, 25 runs: from 14 s (30 atoms, 36 k-points) to 13 min (150 atoms, 35 k-points, cell with vacuum) on 16 vCPUs, summing to 68 min.", "r²SCAN single point, 4 runs (15 atoms): from 19 s (72 k-points) to 25 s (84 k-points) on 4 vCPUs (AMD EPYC), summing to 84 s.", "r²SCAN single point (180 atoms, 30 k-points, cell with vacuum): 11 min on 32 vCPUs (Intel Xeon).", "r²SCAN single point with band energies, 2 runs (15 atoms, bands at 1 k-point): 11 s (36 k-points) and 15 s (48 k-points) on 4 vCPUs (AMD EPYC).", "HSE06 single point with band energies (15 atoms, 48 k-points, bands at 4 k-points): 28 s on 16 vCPUs (AMD EPYC).", "Together these used 35 vCPU-hours.", "These runs were for 9 cuts of its faces together."]}}